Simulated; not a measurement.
{"formula": "Nb2RuAu", "space_group": "P4/mmm", "property": "Mössbauer parameters", "of": {"nucleus": "197Au"}, "method": {"name": "r²SCAN", "program": "dft", "known_error": "Those of linear gold(I) were 11 to 38% too small, and those of square-planar gold(III) up to 1.9 mm/s off, most of all where the measured one is near zero."}, "notes": ["Spin–orbit coupling is left out, which can move the gradients at and beside Au. In our tests it moved some heavy elements' by next to nothing, and Bi's in Bi₂Se₃ by over half.", "The line was fitted to shifts from −1.47 to +2.45 mm/s, so one outside that range may be further off."], "structure": {"cell": {"a": 2.913, "c": 7.842}, "sites": [["Nb", "2g", 0, 0, 0.2271], ["Ru", "1c", 0.5, 0.5, 0], ["Au", "1d", 0.5, 0.5, 0.5]], "relaxed_in": "r²SCAN", "starting_structure": "a calculated one from the Alexandria database"}, "values": {"sites": {"Au": {"isomer_shift_mm_per_s": null, "quadrupole_splitting_mm_per_s": -0.95, "Vzz_1e21_V_per_m2": -8.99, "asymmetry": 0, "Vzz_axis": "along c"}}}, "ground_state": {"method": "r²SCAN", "program": "dft", "energy_above_hull_meV_per_atom": 69, "magnetic_order": "none"}, "notes_on_the_results": {"notes": ["The parameters are for atoms at rest. Velocities are for the γ ray of 77.3 keV. The splitting has the sign of eQVzz, for the ground level's tabulated quadrupole moment Q of +547 mb (Stone, IAEA, INDC(NDS)-0833, 2021).", "At Au the isomer shift comes out as +3.92 mm/s.", "By Löwdin's projections in the DFT code, Au's d orbitals hold 9.57 electrons, and dxy + dx²−y² − (dxz + dyz)/2 − dz² is +0.04, with z along the axis of Vzz. These counts move charge from anions to cations, so they compare only between sites with like neighbours, and to about 0.03 electron. A positive imbalance makes Vzz more positive, but uneven p orbitals, which aren't counted, often outweigh it.", "The isomer shift is against a source in Pt, from the density at the nucleus by a straight line that is fitted to the measured shifts of 12 sites. It misses those by nearly a fifth of their range, so the shift isn't given as a value."]}, "run_times": {"this_property": ["r²SCAN single point with electric field gradients (4 atoms, 14,580 k-points): 36 s on 4 vCPUs (AMD EPYC).", "r²SCAN single point with electric field gradients on a coarser k-mesh as a check (4 atoms, 5,600 k-points): 57 s on 4 vCPUs (Intel Xeon).", "r²SCAN single point (4 atoms, 3,072 k-points): 30 s on 4 vCPUs (Intel Xeon).", "Together these used 8.2 vCPU-minutes."]}}